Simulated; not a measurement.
{"formula": "Ca2Ag4Zn3Ga", "space_group": "P-4m2", "property": "relaxed structure and formation energy", "method": {"name": "r²SCAN", "program": "dft", "known_error": "On alloys and other crystals with few anions or none in our tests, it missed measured formation enthalpies by 0.05 eV per atom and volumes by 1.5% on average. Its competing phases and elements may have used any of our builds. Put on one zero, their energies agreed within 0.13 meV per atom in nine of ten, but about one magnetic run in fifty ended in another state."}, "notes": ["A learned potential took the relaxation's first steps, and DFT finished it. No distortion of lower symmetry was looked for, except any that an order of spins or orbitals brings, so the crystal may be unstable against one.", "The hull is built from a list of measured and predicted phases of these elements, in the same method. Most of those were relaxed by a learned potential and then loosely by DFT, which in a few left the potential's cell as it was.", "In our tests the cohesive energies of 22 transition metals missed by 0.4 eV per atom on average, and a compound carries its elements' errors in proportion.", "The states at the Fermi level are averaged over about 0.1 eV.", "A label such as Ag1 counts that element's sites, in the structure's order.", "The formation energy is relative to fcc Ca, fcc Ag, hcp Zn and α-Ga.", "Our list of phases has no other structure of this formula, so none was compared."], "values": {"formation_energy_eV_per_atom": -0.211, "energy_above_hull_meV_per_atom": 75, "cohesive_energy_eV_per_atom": 2.5, "band_gap_eV": 0.0, "states_at_fermi_level_per_eV_per_atom": 0.47, "unenhanced_sommerfeld_coefficient_mJ_per_K2_per_mol_of_atoms": 1.1, "density_g_per_cm3": 6.36, "volume_Å3_per_atom": 20.3, "magnetic_order": "none", "dimensions_of_bonding": 3, "is_polar": false, "nearest_neighbours_Å": {"Ag–Zn": 2.54, "Ag–Ga": 2.64, "Ca–Ag": 3.23}, "neighbours": {"Ca": "8 Ag (4 at 3.23 and 4 at 3.57 Å), 6 Zn (4 at 3.28 and 2 at 3.49 Å) and 2 Ga at 3.49 Å", "Ag1 and Ag2": "4 Zn at 2.62 Å, 4 Ag at 3.00 Å and 4 Ca at 3.57 Å [distorted cuboctahedron]", "Ag3": "3 Zn (1 at 2.54 and 2 at 2.64 Å), 2 Ga at 2.64 Å and 4 Ca at 3.23 Å", "Zn1": "4 Ag at 2.64 Å, 4 Ga at 3.00 Å and 4 Ca at 3.49 Å [distorted cuboctahedron]", "Zn2": "5 Ag (1 at 2.54 and 4 at 2.62 Å) and 4 Ca at 3.28 Å", "Ga": "4 Ag at 2.64 Å, 4 Zn at 3.00 Å and 4 Ca at 3.49 Å [distorted cuboctahedron]"}, "lowest_mixture_of_other_formulas": [{"formula": "CaAg2Zn3", "space_group": "P6/mmm", "share_of_atoms": 0.477, "formation_energy_eV_per_atom": -0.238, "structure_is_from": "Alexandria"}, {"formula": "CaAgGa", "space_group": "Imm2", "share_of_atoms": 0.3, "formation_energy_eV_per_atom": -0.464, "structure_is_by_analogy": true}, {"formula": "CaAg8Zn4", "space_group": "I4/mmm", "share_of_atoms": 0.2, "formation_energy_eV_per_atom": -0.14, "structure_is_from": "OQMD"}, {"formula": "Ca2Ag7", "space_group": "Cmcm", "share_of_atoms": 0.023, "formation_energy_eV_per_atom": -0.218, "structure_is_from": "the Materials Project"}], "energy_above_that_mixture_meV_per_atom": 75}, "structure": {"cell": {"a": 4.244, "c": 11.267}, "sites": [["Ca", "2g", 0, 0.5, 0.2543], ["Ag", "1a", 0, 0, 0], ["Ag", "1b", 0.5, 0.5, 0], ["Ag", "2g", 0, 0.5, 0.6388], ["Zn", "1c", 0.5, 0.5, 0.5], ["Zn", "2g", 0, 0.5, 0.8641], ["Ga", "1d", 0, 0, 0.5]], "relaxed_in": "r²SCAN", "before_relaxation": {"source": "a calculated one from the Alexandria database", "space_group": "P-4m2", "cell": {"a": 4.314, "c": 11.32}, "sites": [["Ca", "2g", 0, 0.5, 0.2497], ["Ag", "1a", 0, 0, 0], ["Ag", "1b", 0.5, 0.5, 0], ["Ag", "2g", 0, 0.5, 0.6396], ["Zn", "1c", 0.5, 0.5, 0.5], ["Zn", "2g", 0, 0.5, 0.8649], ["Ga", "1d", 0, 0, 0.5]]}}, "notes_on_the_results": {"notes": ["No lower state came from starting with parallel spins."]}, "run_times": {"relaxation_and_ground_state": ["The learned potential PET-MAD, first guess at the structure, which DFT may not use (10 atoms): 12 s on 4 vCPUs (Intel Xeon).", "r²SCAN single point, 5 runs (10 atoms): from 13 s (192 k-points, light settings) to 28 s (432 k-points) on 4 vCPUs (AMD EPYC), summing to 1.7 min.", "r²SCAN relaxation, 2 runs (10 atoms): 10 s (196 k-points, 8 steps) and 24 s (432 k-points, 5 steps) on 16 vCPUs.", "r²SCAN single point with band energies (10 atoms, 256 k-points, bands at 121 k-points): 13 s on 16 vCPUs (AMD EPYC).", "Together these used 20 vCPU-minutes."]}}